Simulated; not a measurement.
{"formula": "Ni2MnGe", "space_group": "Fm-3m", "property": "surface energy and work function", "of": {"face": "(1 1 1)", "termination": "half a plane of Mn, with Ni at 0.83 Å beneath it as cut"}, "method": {"name": "r²SCAN on a slab", "program": "dft", "known_error": "In our r²SCAN tests on four faces of Fe and Ni, work functions were 0.25 to 1.0 eV too low, and Fe's mean surface energy matched measurement; other magnets' are untested."}, "notes": ["The slab was started in the crystal's magnetic order, and no other was tried at the face.", "The surface stress is rough: in our test on one face of a metal, it went from 0.8 to 1.9 N/m with the mesh and the thickness.", "The moments are sizes, for each element's outermost atoms, however deep those lie. Each is within a sphere whose radius is about 0.4 of its atom's shortest bond, so a change in that bond at the face changes the value by that alone.", "The cut leaves half of one plane on each side, and a face that ends in a whole plane can have very different values.", "The cut breaks 27.8 Ni–Mn (2.50 Å), 20.8 Mn–Ge (2.88 Å), 20.8 Ni–Ni (2.88 Å) and 13.9 Ni–Ge (2.50 Å) bonds per nm², for the two new faces together.", "The slab is bare and stoichiometric. A learned potential (PET-OMat) chose its cut and starting positions, from which r²SCAN relaxed it. A reconstruction may have been missed, and no other thickness was tried.", "The remaining notes are on the crystal's structure and ground state.", "r²SCAN can give a metal moments that are too large, or that the real one lacks, and can choose the wrong order."], "values": {"surface_energy_J_per_m2": 1.76, "work_function_eV": 3.82, "tensile_surface_stress_averaged_over_directions_N_per_m": 2.4, "outer_atoms_move_out_from_slab_middle_A": {"Mn": -0.06}, "moment_within_spheres_of_topmost_atoms_μB": {"Mn": 4.01, "Ni": 0.34}, "their_moment_within_spheres_in_the_crystal_μB": {"Mn": 3.68, "Ni": 0.31}}, "structure": {"cell": {"a": 5.767}, "sites": [["Ni", "8c", 0.25, 0.25, 0.25], ["Mn", "4a", 0, 0, 0], ["Ge", "4b", 0.5, 0.5, 0.5]], "relaxed_in": "r²SCAN", "starting_structure": "a calculated one from the Materials Project", "slab": {"atoms": 32, "thickness_A": 13.3, "surface_cell": {"a": 4.08, "b": 7.06, "gamma": 90.0}}}, "ground_state": {"method": "r²SCAN", "program": "dft", "energy_above_hull_meV_per_atom": 24, "magnetic_order": "ferromagnetic"}, "notes_on_the_results": {"notes": ["Another cut of this face gives 1.65 J/m², as the mean of its two sides."]}, "run_times": {"this_property": ["The learned potential PET-OMat, first guess at the structure, which DFT may not use (4 atoms): 9 s on 4 vCPUs (Intel Xeon).", "The learned potential PET-OMat, screening and relaxations of candidate slabs, 3 runs (at most 96 atoms): from 23 s (1 face) to 60 s (7 faces) on 16 vCPUs, summing to 1.9 min.", "r²SCAN relaxation in a fixed cell, 5 runs (spin-polarised, cell with vacuum): from 22 s (16 atoms, 81 k-points, 4 steps) to 1.7 min (32 atoms, 54 k-points, 5 steps) on 16 vCPUs (AMD EPYC), summing to 4.5 min.", "r²SCAN single point, 7 runs (spin-polarised): from 34 s (16 atoms, 196 k-points, cell with vacuum) to 1.8 min (32 atoms, 98 k-points, cell with vacuum) on 16 vCPUs (AMD EPYC), summing to 7.9 min.", "r²SCAN single point, 3 runs (4 atoms, spin-polarised): from 67 s (4,508 k-points) to 2.1 min (4,480 k-points) on 4 vCPUs (AMD EPYC), summing to 4.3 min.", "Together these used 4.1 vCPU-hours.", "These runs were for 5 cuts of its faces together."]}}